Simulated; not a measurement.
{"formula": "SrGeTeO6", "space_group": "P312", "property": "band gap under pressure", "method": {"name": "r²SCAN, from cells of slightly less and more volume with the shape and atoms relaxed, at 0 K", "program": "dft", "known_error": "In our tests of r²SCAN on nine mostly stiff crystals without moments, the gap's dE/d ln V was on average 1.0 eV from the measured one and its dE/dP 7 meV per GPa, though a soft crystal's error per GPa can be many times that."}, "notes": ["The slopes leave out spin–orbit coupling, which can change them.", "The remaining notes are on the crystal's structure and ground state.", "The gap in r²SCAN is typically 20 to 30% too narrow, by our tests."], "values": {"gap_slope_with_pressure_meV_per_GPa": 51.7, "gap_slope_with_log_volume_eV": -5.29, "least_direct_gap_slope_with_log_volume_eV": -5.59, "hydrostatic_bulk_modulus_GPa": 102}, "structure": {"cell": {"a": 5.079, "c": 5.44}, "sites": [["Sr", "1a", 0, 0, 0], ["Ge", "1d", "1/3", "2/3", 0.5], ["Te", "1f", "2/3", "1/3", 0.5], ["O", "6l", 0.004, 0.3823, 0.6977]], "relaxed_in": "r²SCAN", "starting_structure": "a measured one from the Crystallography Open Database"}, "ground_state": {"method": "r²SCAN", "program": "dft", "energy_above_hull_meV_per_atom": 0, "band_gap_eV": 4.0, "band_gap_with_spin_orbit_eV": 4.0, "magnetic_order": "none"}, "notes_on_the_results": {"notes": ["With 2% less and more volume (steps of 0.02 in ln V), and the shape and atoms relaxed, the pressure changes by +2.13 and −1.96 GPa, which is a bulk modulus of 102 GPa. Each 1% of volume changes a by 0.18% and c by 0.63%.", "The r²SCAN gap changes by +106 meV when squeezed and by −106 meV when stretched, so dE/d ln V is −5.29 eV and dE/dP is 51.7 meV per GPa.", "The least direct gap changes by +111 meV when squeezed and by −113 meV when stretched, so its dE/d ln V is −5.59 eV and its dE/dP is 54.6 meV per GPa."]}, "run_times": {"this_property": ["r²SCAN relaxation in a fixed cell, 5 runs (9 atoms, 448 k-points): from 6 s (1 step) to 20 s (4 steps) on 16 vCPUs (AMD EPYC), summing to 65 s.", "r²SCAN single point with band energies, 3 runs (9 atoms, 81 k-points, bands at 36 k-points): 11 to 12 s each on 4 vCPUs (Intel Xeon), summing to 35 s.", "Together these used 20 vCPU-minutes."]}}